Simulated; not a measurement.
{"formula": "Ca2Pt2Ga3Ge", "space_group": "Cm", "property": "relaxed structure and formation energy", "method": {"name": "r²SCAN", "program": "our DFT code", "known_error": "On alloys and other crystals with few anions or none in our tests, it missed measured formation enthalpies by 0.05 eV per atom and volumes by 1.5% on average. Its competing phases and elements may have used one too. Put on one zero, their energies agreed within 0.13 meV per atom in nine of ten, but about one magnetic run in fifty ended in another state."}, "notes": ["A learned potential took the relaxation's first steps, and DFT finished it. No distortion of lower symmetry was looked for, except any that an order of spins or orbitals brings, so the crystal may be unstable against one.", "The values with spin–orbit coupling rest on a further run, with no atom moved. All the others leave it out. In our tests on six compounds, our DFT code and VASP differed by 0.01 eV per atom on average in the coupling's effect on the formation energy.", "The hull is built from a list of measured and predicted phases of these elements, in the same method. Most of those were relaxed by a learned potential and then loosely by DFT, which in a few left the potential's cell as it was.", "In our tests the cohesive energies of 22 transition metals missed by 0.4 eV per atom on average, and a compound carries its elements' errors in proportion.", "The states at the Fermi level are averaged over about 0.1 eV.", "A label such as Ca1 counts that element's sites, in the structure's order.", "The formation energy is relative to fcc Ca, fcc Pt, α-Ga and diamond Ge.", "Our list of phases has no other structure of this formula, so none was compared."], "structure": {"cell": {"a": 10.324, "b": 4.287, "c": 6.817, "beta": 90.79}, "sites": [["Ca", "2a", 0, 0, 0], ["Ca", "2a", 0.1514, 0, 0.5007], ["Pt", "2a", 0.2833, 0, 0.997], ["Pt", "2a", 0.8674, 0, 0.508], ["Ga", "2a", 0.4339, 0, 0.3064], ["Ga", "2a", 0.7184, 0, 0.1988], ["Ga", "2a", 0.7122, 0, 0.8075], ["Ge", "2a", 0.4392, 0, 0.6973]], "relaxed_in": "r²SCAN", "before_relaxation": {"source": "a calculated one from the Open Quantum Materials Database", "space_group": "Cm", "cell": {"a": 10.384, "b": 4.292, "c": 6.975, "beta": 90.39}, "sites": [["Ca", "2a", 0, 0, 0], ["Ca", "2a", 0.1464, 0, 0.497], ["Pt", "2a", 0.2828, 0, 0.9934], ["Pt", "2a", 0.8632, 0, 0.4996], ["Ga", "2a", 0.4297, 0, 0.3019], ["Ga", "2a", 0.7138, 0, 0.1937], ["Ga", "2a", 0.7151, 0, 0.8001], ["Ge", "2a", 0.4349, 0, 0.6951]]}}, "values": {"formation_energy_eV_per_atom": -0.834, "energy_above_hull_meV_per_atom": 21, "cohesive_energy_eV_per_atom": 4.32, "band_gap_eV": 0.0, "states_at_fermi_level_per_eV_per_atom": 0.34, "unenhanced_sommerfeld_coefficient_mJ_per_K2_per_mol_of_atoms": 0.81, "density_g_per_cm3": 8.28, "volume_Å3_per_atom": 18.86, "magnetic_order": "none", "formation_energy_with_spin_orbit_eV_per_atom": -0.823, "band_gap_with_spin_orbit_eV": 0.0, "states_at_fermi_level_with_spin_orbit_per_eV_per_atom": 0.35, "dimensions_of_bonding": 3, "is_polar": true, "nearest_neighbours_Å": {"Pt–Ga": 2.59, "Pt–Ge": 2.6, "Ca–Pt": 2.92}, "neighbours": {"Ca1": "3 Pt (1 at 2.92 and 2 at 3.10 Å), 2 Ge at 3.04 Å, 8 Ga at 3.08 to 3.38 Å and 2 Ca at 3.73 and 3.76 Å [2 more Pt at 3.61 to 3.74 Å]", "Ca2": "3 Pt (1 at 2.93 and 2 at 3.09 Å), 7 Ga at 3.05 to 3.36 Å, 3 Ge (1 at 3.24 and 2 at 3.36 Å) and 2 Ca at 3.73 and 3.76 Å [2 more Pt at 3.63 to 3.71 Å]", "Pt1": "5 Ga (3 at 2.60 and 2 at 2.64 Å), 1 Ge at 2.62 Å and 3 Ca (1 at 2.92 and 2 at 3.10 Å)", "Pt2": "4 Ga (1 at 2.59, 1 at 2.61 and 2 at 2.64 Å), 2 Ge at 2.60 Å and 3 Ca (1 at 2.93 and 2 at 3.09 Å)", "Ga1": "3 Pt (1 at 2.60 and 2 at 2.64 Å), 1 Ge at 2.66 Å, 3 Ga (1 at 3.04 and 2 at 3.17 Å) and 5 Ca (2 at 3.08, 1 at 3.22 and 2 at 3.36 Å)", "Ga2": "3 Pt (1 at 2.59 and 2 at 2.64 Å), 4 Ga (1 at 2.67, 1 at 3.04 and 2 at 3.17 Å) and 5 Ca (2 at 3.06, 1 at 3.23 and 2 at 3.38 Å)", "Ga3": "3 Pt (2 at 2.60 and 1 at 2.61 Å), 1 Ga at 2.67 Å, 1 Ge at 2.91 Å and 5 Ca (2 at 3.05, 1 at 3.23 and 2 at 3.35 Å) [2 more Ge at 3.27 Å]", "Ge": "3 Pt (2 at 2.60 and 1 at 2.62 Å), 2 Ga at 2.66 and 2.91 Å and 5 Ca (2 at 3.04, 1 at 3.24 and 2 at 3.36 Å) [2 more Ga at 3.27 Å]"}, "lowest_mixture_of_other_formulas": [{"formula": "Ca2Pt3Ga5", "space_group": "Ibam", "share_of_atoms": 0.714, "formation_energy_eV_per_atom": -0.875, "structure_is_by_analogy": true}, {"formula": "Ca2PtGe3", "space_group": "P6/mmm", "share_of_atoms": 0.161, "formation_energy_eV_per_atom": -0.817, "structure_is_from": "OQMD"}, {"formula": "Ca3Ga2Ge2", "space_group": "Immm", "share_of_atoms": 0.062, "formation_energy_eV_per_atom": -0.706, "structure_is_by_analogy": true}, {"formula": "Ca3PtGe3", "space_group": "C2/m", "share_of_atoms": 0.062, "formation_energy_eV_per_atom": -0.868, "structure_is_by_analogy": true}], "energy_above_that_mixture_meV_per_atom": 21}, "notes_on_the_results": {"notes": ["No lower state came from starting with parallel or opposed spins."]}, "run_times": {"relaxation_and_ground_state": ["The learned potential PET-MAD, first guess at the structure, which DFT may not use (8 atoms): 15 s on 4 vCPUs (AMD EPYC).", "Our DFT code, r²SCAN single point, 8 runs (8 atoms): from 14 s (240 k-points, light settings) to 31 s (225 k-points, spin-polarised, light settings) on 4 vCPUs (AMD EPYC), summing to 2.8 min.", "Our DFT code, r²SCAN single point, 5 runs: from 13 s to 22 s (both of those: 16 atoms, 120 k-points, spin-polarised, light settings) on 16 vCPUs (AMD EPYC), summing to 92 s.", "Our DFT code, r²SCAN relaxation (8 atoms, 240 k-points, 6 steps): 19 s on 16 vCPUs (AMD EPYC).", "Our DFT code, r²SCAN single point with band energies (8 atoms, 288 k-points, bands at 396 k-points): 25 s on 16 vCPUs (AMD EPYC).", "Our DFT code, r²SCAN single point with density of states (8 atoms, 144 k-points, 1,152-point k-mesh for the density of states): 19 s on 16 vCPUs (AMD EPYC).", "Our DFT code, r²SCAN+SOC single point with density of states (8 atoms, 144 k-points, 1,152-point k-mesh for the density of states): 58 s on 16 vCPUs (AMD EPYC).", "Together these used 69 vCPU-minutes."]}}